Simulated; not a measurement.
{"formula": "AgAsSe2", "space_group": "R-3m", "property": "elastic stiffness", "method": {"name": "r²SCAN, from the stresses under strains of about 1% with the atoms relaxed, at 0 K", "program": "dft", "known_error": "In our tests of r²SCAN on semiconductors and insulators without moments, the bulk modulus was typically 6% from the measured one (167 crystals), and the shear modulus 4%, mostly too high (57)."}, "notes": ["The constants are the independent ones, in Voigt's notation, with x along a and y in the plane of a and b.", "The first three moduli are a polycrystal's, as Hill's means of Reuss's and Voigt's bounds, and they give the sound speeds and the Debye temperature. The hydrostatic bulk modulus is a single crystal's, in the limit of zero pressure. The minimum conductivity is Cahill's estimate of what vibrations alone would carry in the same solid fully disordered, at high temperature, and isn't the crystal's.", "An elastically stable crystal can still have unstable vibrations.", "The remaining notes are on the crystal's structure and ground state.", "A real form can lie above another if it is made at high pressure or temperature. DFT can also misrank two forms, as r²SCAN puts rutile above anatase, and hcp Co above bcc.", "r²SCAN puts Cu's and Ag's filled d levels too high, so such a compound's gap is typically 0.6 to 1.1 eV too narrow, and can close."], "caution": "The crystal's structure or ground state is in some doubt; see the notes after the results.", "structure": {"cell": {"a": 3.893, "c": 19.609}, "sites": [["Ag", "3a", 0, 0, 0], ["As", "3b", 0, 0, 0.5], ["Se", "6c", 0, 0, 0.2455]], "relaxed_in": "r²SCAN", "starting_structure": "a measured one from the Crystallography Open Database"}, "values": {"bulk_modulus_GPa": 71.3, "shear_modulus_GPa": 26.2, "young_modulus_GPa": 70.1, "poisson_ratio": 0.34, "elastically_stable": true, "elastic_constants_GPa": {"C11": 120, "C12": 46.0, "C13": 54.8, "C33": 92.3, "C44": 22.8, "C14": 10.3}, "density_g_per_cm3": 6.59, "hydrostatic_bulk_modulus_GPa": 71.0, "bulk_modulus_bounds_GPa": [71.0, 71.6], "shear_modulus_bounds_GPa": [24.1, 28.4], "universal_anisotropy_index": 0.9, "bulk_over_shear_modulus": 2.72, "young_moduli_along_x_y_z_GPa": [79.3, 79.3, 56.2], "linear_compressibilities_along_x_y_z_per_TPa": [4.01, 4.01, 6.07], "longitudinal_sound_speed_km_per_s": 4.01, "transverse_sound_speed_km_per_s": 2.0, "mean_sound_speed_km_per_s": 2.24, "debye_temperature_K": 240, "minimum_lattice_thermal_conductivity_W_per_m_K": 0.58}, "ground_state": {"method": "r²SCAN", "program": "dft", "energy_above_hull_meV_per_atom": 69, "magnetic_order": "none"}, "notes_on_the_results": {"notes": ["The remaining notes are on the crystal's structure and ground state.", "The crystal lies 69 meV per atom above another structure of this formula, one built by analogy with a form of AgAsS₂, in space group R-3."]}, "run_times": {"this_property": ["r²SCAN relaxation in a fixed cell for the elastic constants, 4 runs (4 atoms, 19×19×19 k-mesh): from 99 s (3 steps) to 2.2 min (4 steps) on 16 vCPUs (AMD EPYC), summing to 7.4 min."]}}